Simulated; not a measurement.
{"formula": "CaAgTeF", "space_group": "P4/nmm", "property": "elastic stiffness", "method": {"name": "r²SCAN, from the stresses under strains of about 1% with the atoms relaxed, at 0 K", "program": "dft", "known_error": "In our tests of r²SCAN on semiconductors and insulators without moments, the bulk modulus was typically 6% from the measured one (167 crystals), and the shear modulus 4%, mostly too high (57)."}, "notes": ["The constants are the independent ones, in Voigt's notation, with x along a and y in the plane of a and b.", "The first three moduli are a polycrystal's, as Hill's means of Reuss's and Voigt's bounds, and they give the sound speeds and the Debye temperature. The hydrostatic bulk modulus is a single crystal's, in the limit of zero pressure. The minimum conductivity is Cahill's estimate of what vibrations alone would carry in the same solid fully disordered, at high temperature, and isn't the crystal's.", "An elastically stable crystal can still have unstable vibrations.", "The values leave out spin–orbit coupling.", "The remaining notes are on the crystal's structure and ground state.", "r²SCAN puts Cu's and Ag's filled d levels too high, so such a compound's gap is typically 0.6 to 1.1 eV too narrow, and can close.", "With spin–orbit coupling a gap in r²SCAN is usually too narrow, so it needn't be nearer the real one than the gap without."], "structure": {"origin_choice": 2, "cell": {"a": 4.147, "c": 9.682}, "sites": [["Ag", "2a", 0.75, 0.25, 0], ["Ca", "2c", 0.25, 0.25, 0.375], ["Te", "2c", 0.25, 0.25, 0.79], ["F", "2b", 0.75, 0.25, 0.5]], "relaxed_in": "r²SCAN", "starting_structure": "a calculated one from the Alexandria database"}, "values": {"bulk_modulus_GPa": 58.3, "shear_modulus_GPa": 26.2, "young_modulus_GPa": 68.4, "poisson_ratio": 0.3, "elastically_stable": true, "elastic_constants_GPa": {"C11": 101, "C12": 36.9, "C13": 42.6, "C33": 79.2, "C44": 27.7, "C66": 24.0}, "density_g_per_cm3": 5.87, "hydrostatic_bulk_modulus_GPa": 58.1, "bulk_modulus_bounds_GPa": [58.1, 58.5], "shear_modulus_bounds_GPa": [25.9, 26.6], "universal_anisotropy_index": 0.13, "bulk_over_shear_modulus": 2.22, "young_moduli_along_x_y_z_GPa": [76.1, 76.1, 53.0], "linear_compressibilities_along_x_y_z_per_TPa": [4.99, 4.99, 7.26], "longitudinal_sound_speed_km_per_s": 3.98, "transverse_sound_speed_km_per_s": 2.11, "mean_sound_speed_km_per_s": 2.36, "debye_temperature_K": 256, "minimum_lattice_thermal_conductivity_W_per_m_K": 0.6}, "ground_state": {"method": "r²SCAN", "program": "dft", "energy_above_hull_meV_per_atom": 38, "magnetic_order": "none"}, "run_times": {"this_property": ["r²SCAN relaxation in a fixed cell for the elastic constants, 5 runs (8 atoms, 100 k-points): from 10 s to 23 s (both of those: 3 steps) on 4 vCPUs (AMD EPYC), summing to 96 s."]}}